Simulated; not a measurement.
{"formula": "Zr2Ni2InSb", "space_group": "I-42d", "property": "Seebeck coefficient against doping and temperature", "of": {"carriers": "electrons"}, "method": {"name": "Boltzmann equation at a constant relaxation time, on HSE06's bands with spin–orbit coupling, as our own script fitted them to its levels and r²SCAN's", "program": "The DFT code and BoltzTraP2 26.3.1", "known_error": "In our tests on 16 doped crystals with gaps under 1 eV in r²SCAN, it missed 66 measured coefficients by 20 μV/K in the median, and nine in ten by under 70."}, "notes": ["BoltzTraP2 interpolated the bands from 238 k-points that symmetry leaves distinct, and misses further points near the edges by about 2 meV.", "The undoped values hang on the gap, and the coefficient above all on the assumption that electrons and holes have the same relaxation time. At 300 K they hold only for a perfect crystal, since a real one's defects can outnumber so few carriers. At 300 K the coefficient can be tens of μV/K off, since the sums count no state over 18 kT from the Fermi level.", "Each mass is that of one parabolic band with as many electrons and the same conductivity or Seebeck coefficient. Those are of the electrons alone, and count the undoped crystal's own among them.", "The values without an axis are for grains of all orientations side by side.", "While one sign of carrier conducts, the coefficient depends on how the relaxation time changes with energy, and not on its length. The second set of values has scattering in proportion to the density of states, which in doped crystals missed measurements by more, nearly always falling short, and sometimes had the wrong sign.", "The highest power factor is sought among the dopings of 10¹⁷ to 10²¹ per cm³ that give the coefficient the carriers' own sign, and leave the Fermi level within 0.5 eV of the gap.", "Doping only moves the Fermi level in the static crystal's bands, which is crude at 10²¹ per cm³. Phonon drag and polarons are left out, and whether the crystal can be so doped or so heated isn't calculated.", "The remaining notes are on the crystal's structure and ground state.", "In an intermetallic compound, boride, carbide or silicide of a transition metal, the gap in r²SCAN can be too wide as well as too narrow."], "structure": {"cell": {"a": 6.107, "c": 12.239}, "sites": [["Zr", "8c", 0, 0, 0.2459], ["Ni", "8d", 0.2598, 0.25, 0.125], ["In", "4a", 0, 0, 0], ["Sb", "4b", 0, 0, 0.5]], "relaxed_in": "r²SCAN", "starting_structure": "a calculated one from the Open Quantum Materials Database"}, "values": {"net_doping_per_cm3": [1e+18, 1e+19, 1e+20, 1e+21], "seebeck_coefficient_microvolt_per_K": {"300 K": [-523, -328, -151, -35], "600 K": [-441, -415, -226, -72], "900 K": [-205, -304, -270, -104]}, "seebeck_coefficient_with_scattering_by_density_of_states_microvolt_per_K": {"300 K": [-420, -235, -106, -16], "600 K": [-492, -354, -176, -40], "900 K": [-347, -346, -222, -65]}, "seebeck_coefficient_by_axis_microvolt_per_K": {"a": {"300 K": [-509, -316, -147, -38], "600 K": [-414, -410, -225, -75], "900 K": [-162, -279, -270, -108]}, "c": {"300 K": [-556, -357, -160, -29], "600 K": [-498, -424, -230, -65], "900 K": [-304, -356, -270, -98]}}, "conductivity_over_relaxation_time_1e18_per_ohm_m_s": {"300 K": [0.063, 0.62, 6.0, 51], "600 K": [0.091, 0.58, 5.7, 49], "900 K": [0.73, 0.98, 5.4, 47]}, "conductivity_over_relaxation_time_by_axis_1e18_per_ohm_m_s": {"a": {"300 K": [0.067, 0.66, 5.9, 50], "600 K": [0.092, 0.58, 5.6, 49], "900 K": [0.77, 0.99, 5.4, 47]}, "c": {"300 K": [0.054, 0.55, 6.1, 52], "600 K": [0.088, 0.59, 5.9, 50], "900 K": [0.67, 0.95, 5.6, 47]}}, "undoped_seebeck_coefficient_microvolt_per_K": {"300 K": -388, "600 K": -232, "900 K": -188}, "undoped_seebeck_coefficient_with_scattering_by_density_of_states_microvolt_per_K": {"300 K": -888, "600 K": -476, "900 K": -344}, "undoped_seebeck_coefficient_by_axis_microvolt_per_K": {"a": {"300 K": -365, "600 K": -179, "900 K": -143}, "c": {"300 K": -448, "600 K": -357, "900 K": -294}}, "undoped_conductivity_over_relaxation_time_1e18_per_ohm_m_s": {"300 K": 7.1e-05, "600 K": 0.061, "900 K": 0.72}, "undoped_conductivity_over_relaxation_time_by_axis_1e18_per_ohm_m_s": {"a": {"300 K": 7.7e-05, "600 K": 0.064, "900 K": 0.75}, "c": {"300 K": 6e-05, "600 K": 0.055, "900 K": 0.65}}, "undoped_carriers_of_each_sign_per_cm3": {"300 K": 780000000000000.0, "600 K": 7.4e+17, "900 K": 9.6e+18}, "fermi_level_above_the_conduction_band_bottom_eV": {"300 K": [-0.08, -0.02, 0.06, 0.27], "600 K": [-0.21, -0.11, 0.02, 0.26], "900 K": [-0.22, -0.18, -0.03, 0.25]}, "conductivity_mass_in_electron_masses": {"300 K": [0.45, 0.45, 0.47, 0.56], "600 K": [0.48, 0.49, 0.49, 0.57], "900 K": [0.52, 0.52, 0.52, 0.59]}, "seebeck_mass_in_electron_masses": {"300 K": [1.3, 1.3, 1.3, 1.2], "600 K": [1.3, 1.3, 1.3, 1.2], "900 K": [1.3, 1.3, 1.3, 1.3]}, "highest_power_factor_over_relaxation_time_1e10_W_per_m_K2_s": {"300 K": 14, "600 K": 34, "900 K": 56}, "doping_at_that_power_factor_per_cm3": {"300 K": 1e+20, "600 K": 3e+20, "900 K": 5e+20}, "seebeck_coefficient_at_that_power_factor_microvolt_per_K": {"300 K": -138, "600 K": -150, "900 K": -151}, "gap_of_these_bands_eV": 0.58}, "ground_state": {"method": "r²SCAN", "program": "dft", "energy_above_hull_meV_per_atom": 0, "magnetic_order": "none"}, "notes_on_the_results": {"notes": ["The bands are r²SCAN's, corrected by a fit to HSE06's own levels at 35 k-points. Near the edges the fit misses a point that is left out of it by about 6 meV, on average.", "The bands have a gap of 0.58 eV, against a gap of 0.60 eV in r²SCAN with spin–orbit coupling. HSE06 was made self-consistent on a thin k-mesh, which can widen a narrow gap by about 0.05 eV.", "Within 0.3 eV of their bottom, the conduction bands have minima at Γ (one valley), at a point near k = (0.11, 0, 1) (one valley, in one spin–orbit branch, 0.03 eV higher), at a point near k = (0.11, 0, 1) (4 valleys, in one spin–orbit branch, 0.03 eV higher) and at the zone-boundary point k = (0, 0, 1) (one valley, 0.05 eV higher). Here k is in the reciprocal axes of the conventional cell. Valleys with a barrier of under 15 meV between them count as one. Where the coupling parts the spins, a valley that is named for a point may lie beside it.", "The undoped crystal's own electrons and holes change the coefficient by 10 μV/K or more up to 10¹⁸ per cm³ at 600 K and up to 10¹⁹ at 900 K, and the second set's often at heavier doping and lower temperature too. Those values hang on the gap, and on giving electrons and holes the same relaxation time."]}, "run_times": {"this_property": ["r²SCAN+SOC single point with band energies, 9 runs (12 atoms, 75 k-points): from 12 s (bands at 4 k-points) to 41 s (bands at 61 k-points) on 16 vCPUs (AMD EPYC), summing to 4.1 min.", "Gaussian-process model of a hybrid's correction to the bands, 3 runs: 2 to 3 s each on 4 vCPUs (AMD EPYC), summing to 8 s.", "HSE06+SOC single point with band energies, 3 runs (12 atoms, 16 k-points, light settings): from 3.4 min (bands at 9 k-points) to 4.1 min (bands at 12 k-points) on 16 vCPUs (AMD EPYC), summing to 11 min.", "BoltzTraP2, band interpolation and Boltzmann transport (12 atoms, 20 bands, 238 irreducible k-points): 18 s on 4 vCPUs (AMD EPYC).", "BoltzTraP2, band interpolation and search for valleys (12 atoms, 20 bands, 238 irreducible k-points): 17 s on 4 vCPUs (AMD EPYC).", "Together these used 4.1 vCPU-hours."]}}